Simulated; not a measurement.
{"film": "TiN", "face": "TiN(100)", "precursor": "TiI4", "co_reactants": ["NH3"], "about": "A calculated cycle of thermal atomic layer deposition (ALD), in growth on one face of the film itself, so it says nothing of nucleation on another material. Its values are calculated, and use a measurement only where they say so. The precursor and the process may never have been tried, and volatility wasn't calculated. * marks an adsorbed species, (g) a gas and (s) a solid. Formulas show which atoms are joined, and no multiple bonds.", "caveat": "In rev-vdW-DF2's tests of this slab with Cl, CO and an adatom, a finer k-mesh than the energies' moved an energy of adsorption by up to 0.03 eV (1.4%), a wider cell (where the site was the same) by 0.010 eV (0.5%), and more held layers by 0.12 eV (6.2%), where the percentages are of those energies' mean size. Its low work function can bring the program's warning of density in the vacuum, but 7.5 Å more vacuum moved the energies of NH₃, NH₂ and Br by under 0.001 eV (0.1% of their binding). Vibrations are taken on a rigid slab, so by the reduced mass the stretch of a bond to one of its N, other than H's, can be a quarter or more too low.", "series": ["Thermal ALD on TiN(100) with NH3, in which the metal's precursor changes", "Thermal ALD on TiN(100) from TiI4, in which the co-reactant changes", "Thermal ALD from TiI4 and NH3, in which the film or its face changes"], "conditions": "TiI4 at 10 Pa for 2 s, then NH3 at 100 Pa for 10 s, each followed by 5 s in vacuum.", "method": {"slab": "The slab was cut from the crystal at rev-vdW-DF2's lattice (a = 4.230 Å), and is 6.4 Å thick, with its lowest 50% of atoms held and N and Ti outermost. In rev-vdW-DF2 it had the lowest surface energy of 6 endings with the film's own formula, of 6 low-index faces that aren't polar, each in its smallest cell.", "dft": "Plane-wave PAW DFT in our DFT code. Each adsorbed fragment and each step was calculated alone on a slab about 11 to 14 Å wide. Learned potentials proposed poses and paths, and rev-vdW-DF2 gave the structures and the adsorbates' harmonic vibrations. r²SCAN+rVV10, optB88-vdW and RPBE are single points on those. optB88-vdW is close kin to rev-vdW-DF2, so their agreement shows little. RPBE has no dispersion, and can leave a molecule unbound on those structures, which acts as a false barrier to its landing, so its kinetics means little for bulky precursors.", "network": "The steps were listed by rule: the loss of each ligand, the scissions of small fragments, chosen transfers of H and of ligands, and the ways to volatile products. A step outside that list may be faster. A metal complex or silane that any of our cycles doses is taken only in the pose in which it lands, even where a step makes it on the face. Some have a form that is lower by 0.2 to about 2 eV, so such a step can be far too slow. On a nitride the metal can also take one NH3, or a fragment of it, which may have fewer H as ligands leave. It keeps that while its other ligands leave in one assumed order. The metal and its N then join a nitride as at a kink, bare or with one adsorbed O, or in the further run with one halogen, and nitrides can grow in every run. No N bridges two adsorbed metal atoms, and the slab's own N can be bonded to, but leaves only by way of the solid. An amine or a hydrazine gives the metal N only by breaking on the face. For crowding, species with only N, H and the metal count as a co-reactant's, whichever reactant brought their N.", "rates": "Harmonic transition-state theory, on the adsorbates' own modes less a saddle's lowest, with those under 50 cm⁻¹ raised to that, and ideal gases with their full entropy. There's no tunnelling, and equivalent paths count once. Diffusion and a molecule's landing in its adsorbed state are assumed to have no barrier. An atom joins or leaves a solid, with no barrier, as a bare adatom. On a flat face a lone one usually lies well above the solid, so the last ligand may leave more easily at a real step or island. A metal atom can also do so with one of the face's O, as at a kink, and in a further run with one halogen. Either can give etching, which may or may not be real. Where DFT's layers of a compound film's own elements, or of Al or Zn, gather into islands, atoms also pass straight between those and the solids, which can speed etching as well as growth, though a step's values are a lone adatom's. Other atoms first have to leave theirs.", "simulation": "Our own mean-field rate equations, with 15 sites a nm² and nothing fitted to measurements, ran from the clean face for up to 100 cycles. Residues can go on building up for thousands, so even a growth that isn't marked as still changing may later fall, or stop. By-products never return, one with a metal, Si or B but no C or H leaves no faster than its vapour pressure in that functional allows (where it isn't also a reactant, and the calculated solids and 100 Pa of O2 can make it up; RPBE's is often many powers of ten above the others', and can give false etching), and the face keeps its structure. In a cycle, residues stay on top and block the face, and a solid that their chemical potentials favour is only noted. The precursor was also run by itself, on the steps that all its cycles on this face share, and once more with its metal's carbides, nitrides, oxides and phosphides free to grow and one atomic layer of the film within reach. Any carbon of its own can also become graphite, with no barrier, in a third such run, and in no other. In those three its own O, and its N except on a nitride, are crowded as its other fragments are. No other solid has a surface of its own, so the model can miss the growth of an oxide that ends a real window. The cycles ended sooner only where they repeated exactly, or were very slow to integrate. Any others are marked as still changing if their deposit varied by over 5% plus 0.005 atoms a nm² in the last 30, unless they swing. A swing's mean can depend on the time steps. The metal and each calculated compound of the film's two elements can grow, with no barrier to nucleation or to mixing, though a bare metal atom reaches a compound only through its pure solid, and one atomic layer of the earlier film can react in each cycle, or in the whole of a reactant's run by itself. Many windows rest on that depth. Bare foreign adatoms that are under 1e-20 a site name no solid, unless the face also holds islands of them, or bare carbon chains. A gas whose solids weren't calculated is assumed to have another halide's vapour pressure: TiI3 takes TiBr3's. In rev-vdW-DF2 at 300 °C, 37 pairs of one metal's like chlorides, bromides and iodides, of which at least one was under 100 Pa, differed by a mean 0.8 powers of ten (6% of the free energy of vaporisation), and Mo's and Rh's fluorides by up to 4.", "crowding": "A fragment's binding weakens as in DFT's layers of it, or of one with the same two or more atoms other than H, and steeply beyond the densest, which a small cell can make too sharp for a large ligand. Any other, and NH3, is raised by the layer's spreading pressure times its van der Waals footprint, and if it's volatile by at most its binding. Any attraction in DFT's layers is left out, unless single atoms gather into islands. A gas with a calculated vapour pressure counts as volatile above 1e-4 Pa, a sharp switch that can itself start or stop the growth. Only this cycle's own layers lend their curves, so another cycle on this face may crowd the same fragment differently. A molecule that may lie on top of the layer takes almost no room, so one that evaporates slowly can pile up past a layer. A metal complex's saddle is raised as its reactants are, and any other by the mean of its two sides. There are no hydrogen bonds between unlike species, so NH3 and H2O are hindered too much. In 5678 of our rev-vdW-DF2 calculations of a fragment or a saddle in a layer of another, made after this rule was chosen, the mean rise was 0.52 eV, and 0.80 eV by this rule, whose mean error was 0.50 eV (77% of the rises' mean size). 40% of those layers were of O, CO, Cl or F, and 75% on pure metals. A full layer can jam, since a step's products need their whole size in it, which can give a false lack of growth. Growth can be very sensitive to those sizes: making one residue 7% smaller cut one cycle's a hundredfold, and giving fragments that differ only in H their own sizes, in place of one, moved some onsets by over 200 K, in several functionals alike. The model also assumes that H crowds only H, that bare metal atoms crowd only each other, that a co-reactant's own O, N, halogen, Si, B, Al or Zn species crowd only each other (but for O beside a halide or oxide precursor), and that all the rest crowd each other. In DFT's layers those groups do crowd each other. The assumption stands in for a real layer's defects and for reactions on top of it, so the groups' amounts can add up to more than a real face holds. One further run has a single group."}, "checks_against_measurements": ["This model missed our pass mark against published processes (70% of each outcome right, and temperatures within 50 K, better than guessing their median and 75% in order). So did an earlier version, whose cases guided its changes. It ran at its own doses, on flat faces, and is fitted to no case, but wasn't built blind to any. Growth counted, self-limited or not, at any temperature that the paper tried, unless one foreign solid stayed favoured. The figures are rev-vdW-DF2's. Its new cases are too few for a pass. Of 6 processes that grew the metal, it grew it in 3, but all of those are just old cases with one more dose. In 6 that grew an oxide or a nitride, it grew no metal, but nothing else either. For 7 precursors, its temperatures of decomposition were a mean 219 K from the published ones (42% of the absolute temperature; +162 K with its sign), or 120 K (23%; +40 K) if their carbon can become graphite, against 85 K for guessing their median. Many of the published ones are only upper bounds, and one is disputed. On the old cases, which are no test of the changes, it grew the metal in 19 of the 24 that did (RPBE in 4, and rev-vdW-DF2 in 2 if every adsorbate crowds every other), and wrongly in 3 of the 11 that didn't. It was off by 78 K (16%; +58 K) in 18 lowest reported temperatures of growth, against 47 K for guessing, and by 267 K (50%; +255 K) in 8 of decomposition, or 126 K (24%; +37 K) with graphite, against 86 K. Temperatures outside 50 to 650 °C count as those ends, and without graphite 9 of the 15 precursors didn't decompose below 650 °C. Most of the processes that grew the metal burn the ligands of Ru, Rh or Ir, and none confirms the model's growth from a chloride, or of a silicide or an aluminide.", "The model also missed our pass mark on published processes for Co, Cu, Ni, Pt, W and four nitrides, with no silicide or aluminide among them. They were listed beforehand, but the model was then changed after runs on closely related cycles, and a few weren't calculated. In rev-vdW-DF2 it grew the metal in 13 of 15 that did (7 if every adsorbate crowds every other, and 4 in RPBE), though two of those were only a Cu precursor's own decomposition. The count stayed at 13 until more of nitrogen's steps were added, which made it 14, but that came after these results had been seen, so the gain is no test. It grew the metal in just 2 of 12 more that had been set aside as poorer tests. It grew a conducting nitride in 2 of 10 that did, and only from 450 °C. Of 28 that gave an oxide, another nitride or nothing, it wrongly grew the conductor in 11 (4 with that crowding), and nothing in 14. With O₂ or O₃ as the only co-reactant, all 12 processes of Co, Cu, Ni and W really gave oxides, but it gave the metal in 7. It was off by a mean 122 K (23% of the absolute temperature; +89 K with its sign) in 11 lowest reported temperatures of growth, most of all on the nitrides, against 79 K for guessing their median. In 11 temperatures of decomposition, many only bounds and none on Cu or Ni, it was off by 264 K (51%; +264 K), or 135 K (26%; +84 K) with graphite, against 66 K. Those figures count as 650 °C the 2 that didn't grow below that, and the 7 that didn't decompose (1 with graphite).", "Against the tabulated enthalpies of 26 whole reactions of 12 precursors (halides, carbonyls and RuO₄), for each molecule of precursor, the mean absolute error was 1.57 eV (47% of the mean size) in rev-vdW-DF2, 1.59 (47%) in r²SCAN+rVV10, 1.94 (57%) in optB88-vdW and 1.76 (52%) in RPBE. Every one was too far uphill in every method, so the methods' spread doesn't show this error. VASP repeated three of them in all but RPBE, and was a further 0.05 to 0.36 eV uphill (2% to 13% of the error). In rev-vdW-DF2, 93 differences between them of over 0.3 eV (5.1 on average) were 15% off, and 95% had the right sign. So rev-vdW-DF2 missed our pass mark (0.5 eV and 15%). For 3 that burn two precursors' ligands, the mean absolute error was 5.53 eV (8.9% of the mean size) in rev-vdW-DF2, 4.46 (7.1%) in r²SCAN+rVV10, 5.67 (9.1%) in optB88-vdW and 4.88 (7.8%) in RPBE. So rev-vdW-DF2 missed our pass mark (the same).", "Against 15 barriers of small molecules on Ru, Rh, Ir and NiAl, derived from measurements (three are those of functionals that match molecular beams, one of them RPBE), the mean absolute error was 0.41 eV (46% of the mean size) in rev-vdW-DF2, 0.50 (55%) in r²SCAN+rVV10, 0.35 (39%) in optB88-vdW and 0.16 (18%) in RPBE. On average rev-vdW-DF2 put the 7 from the gas 0.56 eV (77%) too low, the 5 splittings on the surface 0.29 eV (31%) too low and the 3 recombinations 0.28 eV (22%) too high. In rev-vdW-DF2, 29 differences between them of over 0.2 eV (0.87 on average) were 58% off, and 86% had the right sign. So rev-vdW-DF2 missed our pass mark (0.2 eV and 25%, with differences under 50% off and 85% right in sign). RPBE met it. Trends between faces are barely tested. No measured case had a halogen, a precursor or a large ligand, or was on Mo or a silicide.", "Against 9 binding energies of H, O and small molecules on Ru, Rh and Ir, derived from measurements, the mean absolute error was 0.33 eV (29% of the mean size) in rev-vdW-DF2, 0.49 (43%) in r²SCAN+rVV10, 0.33 (29%) in optB88-vdW and 0.29 (25%) in RPBE. In rev-vdW-DF2, all of them were too strong. RPBE's error is mostly that of NH₃ and two alkanes, which it binds too weakly or not at all. In rev-vdW-DF2, 7 differences between them of over 0.2 eV (0.61 on average) were 25% off, and 100% had the right sign. So rev-vdW-DF2 missed our pass mark (0.2 eV and 25%, with differences under 50% off and 85% right in sign). Trends between faces are barely tested. No measured case had a halogen, a precursor or a large ligand, or was on Mo or a compound."], "this_network": {"fragments": 51, "steps": {"with a saddle": 89, "with no saddle on their lowest proposed path": 10, "with an estimated top": 8, "dropped, since a fragment of theirs falls apart by itself": 1, "left out for want of a value": 4}, "layers": 7, "left_out": ["Ti(NH2)I4* + H* → Ti(NH2)I3* + HI*", "Ti(NH3)I3* → Ti(NH2)(HI)I2*", "Ti(NH2)I2* → Ti(HI)(NH)I*", "Ti(NH2)I* → Ti(HI)(NH)*"]}, "how_steps_are_given": "Each functional's list is the reaction energy and the barrier (electronic, in eV), and log10 of the rate constant per second at 200, 300 and 400 °C. All are for the bare face, and count from reactants that lie apart, so crowding changes them. A rate is the constant times each reactant's coverage, and a landing's is for one site at its dose's pressure. The bonds and the prefactor are rev-vdW-DF2's, and the prefactor goes with the electronic barrier at 300 °C. The lists of fastest steps rank only scissions, chosen transfers and desorption, and not additions or most other reverse steps, which may be faster.", "cycle": {"simulation": "rev-vdW-DF2's at 400 °C", "outcome": "no growth of TiN", "route": "A closed route for one unit of film, which doesn't run at any useful rate. It's pieced together from the commonest steps in any of that simulation's cycles, with a preference for taking up a co-reactant and for ordinary by-products.", "net": {"reaction": "TiI4(g) + 4/3 NH3(g) → TiN(s) + 1/6 N2(g) + 4 HI(g)", "electronic energy, and free energy at 200, 300 and 400 °C with each gas at 1 bar, in eV": {"rev-vdW-DF2": [1.79, 0.28, 0.07, -0.14], "r²SCAN+rVV10": [2.03, 0.51, 0.3, 0.09], "optB88-vdW": [1.91, 0.4, 0.19, -0.03], "RPBE": [2.41, 0.89, 0.68, 0.47]}, "agreement": "The functionals agree on the sign at 300 °C, where they differ by up to 0.61 eV, or 197% of its mean size."}, "doses": [{"dose": "TiI4", "sum": "TiI4(g) → TiI3* + I*", "steps": [{"step": "TiI4(g) → TiI4*", "rev-vdW-DF2": [-1.92, 0.0, 3.5, 3.5, 3.5], "r²SCAN+rVV10": [-2.62, 0.0, 3.5, 3.5, 3.5], "optB88-vdW": [-2.16, 0.0, 3.5, 3.5, 3.5], "RPBE": [-0.71, 0.0, 3.5, 3.5, 3.5]}, {"step": "TiI4* → TiI3* + I*", "note": "Its top is the highest of several saddles.", "rev-vdW-DF2": [-1.39, 0.03, 11.7, 11.8, 11.8], "r²SCAN+rVV10": [-1.43, 0.03, 11.7, 11.8, 11.8], "optB88-vdW": [-1.34, 0.04, 11.6, 11.7, 11.7], "RPBE": [-0.9, 0.19, 10.0, 10.3, 10.6], "bonds_at_the_saddle": "Ti–I 2.71 Å", "log10_prefactor": 12.0}]}, {"dose": "NH3", "sum": "TiI3* + 4/3 NH3(g) + I* → TiN(s) + 1/6 N2(g) + 4 HI(g)", "steps": [{"step": "NH3(g) → NH3*", "times": "4/3", "rev-vdW-DF2": [-0.86, 0.0, 5.3, 5.2, 5.2], "r²SCAN+rVV10": [-0.93, 0.0, 5.3, 5.2, 5.2], "optB88-vdW": [-0.89, 0.0, 5.3, 5.2, 5.2], "RPBE": [-0.37, 0.0, 5.3, 5.2, 5.2]}, {"step": "NH3* → NH2* + H*", "times": "5/3", "rev-vdW-DF2": [0.78, 1.06, 2.4, 4.1, 5.2], "r²SCAN+rVV10": [0.55, 1.03, 2.7, 4.3, 5.4], "optB88-vdW": [0.64, 1.08, 2.1, 3.8, 5.0], "RPBE": [0.67, 1.1, 1.9, 3.7, 4.9], "bonds_at_the_saddle": "N–H 1.51 Å", "log10_prefactor": 13.3}, {"step": "TiI3* + NH2* → Ti(NH2)I3*", "rev-vdW-DF2": [-1.54, 0.13, 10.6, 10.9, 11.0], "r²SCAN+rVV10": [-1.45, 0.18, 10.1, 10.4, 10.7], "optB88-vdW": [-1.5, 0.14, 10.5, 10.8, 11.0], "RPBE": [-1.24, 0.3, 8.8, 9.4, 9.8], "bonds_at_the_saddle": "Ti–N 4.12 Å", "log10_prefactor": 12.0}, {"step": "Ti(NH2)I3* → Ti(NH)I3* + H*", "rev-vdW-DF2": [0.73, 1.27, 0.9, 3.0, 4.5], "r²SCAN+rVV10": [0.58, 1.32, 0.4, 2.6, 4.2], "optB88-vdW": [0.63, 1.34, 0.2, 2.4, 4.0], "RPBE": [0.67, 1.36, 0.0, 2.3, 3.9], "bonds_at_the_saddle": "N–H 1.39 Å", "log10_prefactor": 14.2}, {"step": "Ti(NH)I3* → TiNI3* + H*", "rev-vdW-DF2": [1.0, 1.54, -2.6, 0.0, 1.9], "r²SCAN+rVV10": [0.85, 1.58, -3.1, -0.3, 1.6], "optB88-vdW": [0.89, 1.61, -3.4, -0.6, 1.4], "RPBE": [0.93, 1.63, -3.6, -0.7, 1.3], "bonds_at_the_saddle": "N–H 1.38 Å", "log10_prefactor": 13.6}, {"step": "TiNI3* → TiNI2* + I*", "rev-vdW-DF2": [0.1, 0.32, 9.1, 9.7, 10.1], "r²SCAN+rVV10": [0.06, 0.34, 8.9, 9.5, 10.0], "optB88-vdW": [0.08, 0.3, 9.3, 9.9, 10.2], "RPBE": [-0.19, 0.24, 9.9, 10.4, 10.7], "bonds_at_the_saddle": "Ti–I 4.34 Å", "log10_prefactor": 12.5}, {"step": "TiNI2* → TiNI* + I*", "rev-vdW-DF2": [1.02, 1.31, -1.4, 1.0, 2.7], "r²SCAN+rVV10": [0.86, 1.29, -1.2, 1.2, 2.9], "optB88-vdW": [0.97, 1.29, -1.2, 1.2, 2.9], "RPBE": [0.82, 1.34, -1.7, 0.8, 2.5], "bonds_at_the_saddle": "Ti–I 4.55 Å", "log10_prefactor": 12.5}, {"step": "TiNI* → TiN* + I*", "note": "Its lowest proposed path had no saddle. Any further barrier is the height of a pose on that path over the lowest one.", "rev-vdW-DF2": [0.95, 1.03, 2.2, 4.2, 5.6], "r²SCAN+rVV10": [1.12, 1.23, 0.0, 2.4, 4.1], "optB88-vdW": [0.94, 1.02, 2.3, 4.2, 5.6], "RPBE": [0.99, 1.13, 1.1, 3.3, 4.8], "log10_prefactor": 13.2}, {"step": "TiN* → TiN(s), as at a kink, with no saddle by assumption", "reaction_energy_eV": {"rev-vdW-DF2": -4.02, "r²SCAN+rVV10": -4.18, "optB88-vdW": -3.94, "RPBE": -3.71}}, {"step": "NH2* → NH* + H*", "times": "1/3", "rev-vdW-DF2": [1.2, 1.61, -3.4, -0.6, 1.3], "r²SCAN+rVV10": [1.07, 1.67, -4.1, -1.2, 0.8], "optB88-vdW": [1.07, 1.65, -3.9, -1.1, 0.9], "RPBE": [1.09, 1.68, -4.2, -1.3, 0.7], "bonds_at_the_saddle": "N–H 1.49 Å", "log10_prefactor": 13.5}, {"step": "NH2* + NH* → NH3* + N*", "times": "1/3", "rev-vdW-DF2": [0.68, 0.83, 3.1, 4.5, 5.5], "r²SCAN+rVV10": [0.97, 1.08, 0.4, 2.3, 3.6], "optB88-vdW": [0.91, 1.07, 0.5, 2.4, 3.7], "RPBE": [1.06, 1.3, -1.9, 0.4, 2.0], "bonds_at_the_saddle": "N–H 1.23 Å, N–H 1.40 Å", "log10_prefactor": 11.8}, {"step": "H* + I* → HI*", "times": "4", "rev-vdW-DF2": [1.23, 1.26, 0.3, 2.7, 4.5], "r²SCAN+rVV10": [1.61, 1.64, -3.7, -0.6, 1.6], "optB88-vdW": [1.35, 1.38, -1.0, 1.7, 3.6], "RPBE": [1.29, 1.33, -0.3, 2.2, 4.0], "bonds_at_the_saddle": "I–H 1.65 Å", "log10_prefactor": 13.8}, {"step": "HI* → HI(g)", "times": "4", "rev-vdW-DF2": [0.37, 0.37, 11.2, 11.7, 12.1], "r²SCAN+rVV10": [0.43, 0.43, 10.5, 11.1, 11.6], "optB88-vdW": [0.43, 0.43, 10.5, 11.2, 11.6], "RPBE": [-0.07, 0.0, 13.0, 13.1, 13.1], "log10_prefactor": 15.0}, {"step": "2 N* → N2*", "times": "1/6", "rev-vdW-DF2": [-2.48, 1.11, 1.7, 3.8, 5.2], "r²SCAN+rVV10": [-2.42, 1.16, 1.1, 3.3, 4.8], "optB88-vdW": [-2.58, 1.03, 2.6, 4.5, 5.8], "RPBE": [-2.89, 1.14, 1.4, 3.5, 4.9], "bonds_at_the_saddle": "N–N 2.04 Å", "log10_prefactor": 13.5}, {"step": "N2* → N2(g)", "times": "1/6", "rev-vdW-DF2": [0.47, 0.47, 10.4, 11.2, 11.6], "r²SCAN+rVV10": [0.54, 0.54, 9.7, 10.6, 11.1], "optB88-vdW": [0.52, 0.52, 9.9, 10.7, 11.3], "RPBE": [0.09, 0.09, 13.0, 13.1, 13.1], "log10_prefactor": 15.3}]}]}, "competing_reactions": {"fastest_steps_of_each_reactant_and_ligand": {"TiI4*": [{"step": "TiI4* → TiI3* + I*", "values": "as above"}, {"step": "TiI4* + H* → TiI3* + HI*", "note": "Its top is the highest of several saddles.", "rev-vdW-DF2": [-0.15, 0.31, 7.5, 8.3, 8.8], "r²SCAN+rVV10": [0.19, 0.43, 6.2, 7.2, 7.9], "optB88-vdW": [0.01, 0.42, 6.3, 7.3, 7.9], "RPBE": [0.39, 0.54, 5.0, 6.2, 7.0], "bonds_at_the_saddle": "Ti–I 2.69 Å, I–H 2.85 Å", "log10_prefactor": 11.0}, {"step": "TiI4* → TiI4(g)", "rev-vdW-DF2": [1.92, 1.92, -2.7, 0.7, 3.0], "r²SCAN+rVV10": [2.62, 2.62, -10.1, -5.4, -2.2], "optB88-vdW": [2.16, 2.16, -5.3, -1.4, 1.2], "RPBE": [0.71, 0.71, 10.3, 11.4, 12.2], "log10_prefactor": 17.6}], "NH3*": [{"step": "NH3* + NH* → 2 NH2*", "rev-vdW-DF2": [-0.42, 0.0, 13.0, 13.1, 13.1], "r²SCAN+rVV10": [-0.51, 0.0, 13.0, 13.1, 13.1], "optB88-vdW": [-0.43, 0.0, 13.0, 13.1, 13.1], "RPBE": [-0.42, 0.04, 12.9, 12.7, 12.5], "bonds_at_the_saddle": "N–H 1.29 Å, N–H 1.34 Å", "log10_prefactor": 13.1}, {"step": "NH3* + N* → NH2* + NH*", "rev-vdW-DF2": [-0.68, 0.15, 11.6, 11.6, 11.6], "r²SCAN+rVV10": [-0.97, 0.11, 12.0, 12.0, 11.9], "optB88-vdW": [-0.91, 0.16, 11.4, 11.5, 11.5], "RPBE": [-1.06, 0.24, 10.6, 10.8, 11.0], "bonds_at_the_saddle": "N–H 1.23 Å, N–H 1.40 Å", "log10_prefactor": 12.9}, {"step": "NH3* → NH3(g)", "rev-vdW-DF2": [0.86, 0.86, 7.0, 8.4, 9.3], "r²SCAN+rVV10": [0.93, 0.93, 6.2, 7.7, 8.8], "optB88-vdW": [0.89, 0.89, 6.7, 8.1, 9.1], "RPBE": [0.37, 0.37, 12.2, 12.7, 13.0], "log10_prefactor": 15.9}, {"step": "NH3* → NH2* + H*", "values": "as above"}]}, "the_precursor_alone": {"about": "One dose and purge of the precursor on the clean face at 400 °C, in rev-vdW-DF2's simulation.", "gases_given_off_less_taken_up_per_nm2": {"TiI4(g)": -1.7, "TiI3(g)": 0.7, "I2(g)": 0.0076}, "left_on_each_nm2": {"I*": 1.6, "TiI3*": 0.96}, "one_of_its_routes": "TiI4(g) → TiI3* + I*", "steps": [{"step": "TiI4(g) → TiI4*", "values": "as above"}, {"step": "TiI4* → TiI3* + I*", "values": "as above"}]}, "by_thermodynamics": {"about": "Each reactant's most favourable overall reaction by itself or with the film, whatever its rate, among the calculated solids and this network's gases, by rev-vdW-DF2's free energy at 300 °C.", "TiI4": "none", "NH3": {"reaction": "NH3(g) → 3/2 H2(g) + 1/2 N2(g)", "electronic energy, and free energy at 200, 300 and 400 °C with each gas at 1 bar, in eV": {"rev-vdW-DF2": [0.84, -0.01, -0.12, -0.24], "r²SCAN+rVV10": [0.99, 0.14, 0.03, -0.09], "optB88-vdW": [0.77, -0.08, -0.19, -0.31], "RPBE": [0.8, -0.05, -0.16, -0.28]}, "agreement": "The functionals disagree on the sign at 300 °C, where they differ by up to 0.22 eV, or 176% of its mean size."}}, "decomposition_in_the_gas": {"method": "Single points in Gaussian bases in our DFT code, on PBE0-D3(BJ) structures, for the single steps that a search with the learned potential OrbMol-v2 found likeliest. Saddles have transition-state theory's rates, and bonds that break without one a ceiling, from rejoining at every collision. The rates are for 10 Pa of the vapour in 100 Pa of N2, and are forward ones alone, so less is lost where the products rejoin. Surfaces, chains and routes of several steps aren't counted, and can be far faster. Against 5 measured rates of silanes' and aluminium alkyls' eliminations at high pressure, the rates were off by a mean factor of 18.1 in ωB97M-V, 19.8 in PBE0-D3(BJ) and 86.0 in r²SCAN-D4. As free-energy barriers, in ωB97M-V, 8 differences between them of over 0.2 eV (0.68 on average) were 29% off, and 100% had the right sign. So ωB97M-V missed our pass mark (tenfold, with differences under 50% off and 85% right in sign). No transition metal's rate was checked, nor the slowing at low pressure. These rates aren't in the simulation.", "TiI4": {"fastest_at_400_°C": "TiI4 → TiI3 + I", "doubts": ["Some of these results are doubtful; see the notes after them."], "log10 of a ceiling on the calculated channels' forward rate per second at 200, 300 and 400 °C": {"ωB97M-V": [-5.8, -2.7, -0.6], "PBE0-D3(BJ)": [-9.5, -5.7, -3.1], "r²SCAN-D4": [-12.3, -7.9, -4.9], "ωB97M(2)": [-12.8, -8.3, -5.2], "CCSD(T)": [-11.4, -7.2, -4.3]}, "notes_on_the_results": {"doubts": ["ωB97M-V's energy of TiI4 → TiI3 + I is 59 kJ/mol below CCSD(T)'s 280 (both electronic), so the main value is unsure."]}}, "NH3": {"fastest_at_400_°C": "NH3 → NH2 + H", "log10 of a ceiling on the calculated channels' forward rate per second at 200, 300 and 400 °C": {"ωB97M-V": [-38.2, -29.6, -23.6], "PBE0-D3(BJ)": [-36.8, -28.6, -22.7], "r²SCAN-D4": [-36.3, -28.1, -22.3], "ωB97M(2)": [-38.4, -29.8, -23.8], "CCSD(T)": [-37.9, -29.4, -23.5]}}}}, "simulated_growth": {"about": "Simulated every 25 °C. Growth is the metal's atoms a nm² in the last cycle, and counts from 0.15. It's unlimited, as in chemical vapour deposition, if it's over 30 or if a dose of the precursor by itself still deposits over a quarter as much after 200 to 1,900 s of it, on the shared steps, which lack any traps or routes that this cycle's add. That deposit may then still be changing, by tenfold or more. What one reactant deposits otherwise is named at about that share, and etching is a net loss of the metal. Such rates assume an endless supply of gas. Self-limited growth needn't be saturated, since the cycle may clear the residues that stop a reactant by itself. A window is where growth is self-limited, the metal's share of the deposit is within 9 at.% of the film's, the precursor doesn't go on depositing with its residues, and no foreign solid is named. One is named only if it's favoured at the end of every dose (in unlimited growth, of the precursor's), among the elements and the incomplete set of compounds, nearly all binary, that were calculated. The face also has to hold over one atom a nm² of each of its foreign elements, even if only in whole ligands, so a solid may be favoured within a window too. Of several, the one that gains most for each of its atoms is named, though another may be more stable. All four functionals put every checked deposition from a halide, a carbonyl or RuO4 too far uphill, by about half of its enthalpy's mean size, so a lack of growth, or etching, may be false even where they agree.", "doubt": "On a nitride the model has only some of the states through which a real cycle may run, and the metal has to lose its halogens and organic ligands before it joins the film. That can decide the outcome, so a lack of growth may be false.", "rev-vdW-DF2": {"outcomes": {"50 to 650 °C": "no growth of TiN"}, "°C": [100, 150, 200, 250, 300, 350, 400], "Ti in a cycle": [0, 0, 0, 0, 0, 0, 0], "N in a cycle": [0, 0, 0, 0, 0, 0, 0], "Ti from the precursor alone": [0, 0, 0, 0, 0, 0, 0], "at_400_°C_where_the_cycles_give_no_growth": {"left_on_each_nm2": {"I*": 1.1, "TiNI3*": 1.1, "Ti(NH)I3*": 0.12, "TiNI2*": 0.052}, "most_limiting_step": "TiNI* → TiN* + I*, in the dose and purge of NH3. Its barrier on the bare face is 1.03 eV. Made ten times faster both ways, it raises the growth a few cycles later from 0.00059 to 0.0034, the most of 19 tried that pile up no residue. Over the last 20 of 200 more cycles the mean growth is 0.0034 with that haste, and 0.00059 without."}}, "r²SCAN+rVV10": {"outcomes": {"50 to 650 °C": "no growth of TiN"}, "°C": [100, 150, 200, 250, 300, 350, 400], "Ti in a cycle": [0, 0, 0, 0, 0, 0, 0], "N in a cycle": [0, 0, 0, 0, 0, 0, 0], "Ti from the precursor alone": [0, 0, 0, 0, 0, 0, 0], "at_400_°C_where_the_cycles_give_no_growth": {"left_on_each_nm2": {"TiNI3*": 1.7, "I*": 0.79}, "most_limiting_step": "The face is still slowly filling with I, of which the doses remove less than they bring."}}, "optB88-vdW": {"outcomes": {"50 to 650 °C": "no growth of TiN"}, "°C": [100, 150, 200, 250, 300, 350, 400], "Ti in a cycle": [0, 0, 0, 0, 0, 0, 0], "N in a cycle": [0, 0, 0, 0, 0, 0, 0], "Ti from the precursor alone": [0, 0, 0, 0, 0, 0, 0], "at_400_°C_where_the_cycles_give_no_growth": {"left_on_each_nm2": {"I*": 1.5, "TiNI3*": 1.1}, "most_limiting_step": "H* + I* → HI*, in the dose and purge of NH3. Its barrier on the bare face is 1.38 eV. Made ten times faster both ways, it raises the growth a few cycles later from 0.00077 to 0.0044, the most of 2 tried that pile up no residue. Over the last 20 of 200 more cycles the mean growth is 0.0034 with that haste, and 0.0013 without."}}, "RPBE": {"outcomes": {"50 to 650 °C": "no growth of TiN"}, "°C": [100, 150, 200, 250, 300, 350, 400], "Ti in a cycle": [0, 0, 0, 0, 0, 0, 0], "N in a cycle": [0, 0, 0, 0, 0, 0, 0], "Ti from the precursor alone": [0, 0, 0, 0, 0, 0, 0], "at_400_°C_where_the_cycles_give_no_growth": {"left_on_each_nm2": {"I*": 1.8}, "most_limiting_step": "I* → I(g), in the dose and purge of TiI4. Its barrier on the bare face is 2.56 eV. Made ten times faster both ways, it raises the growth a few cycles later from 7.3e-05 to 0.00025, the most of 21 tried that pile up no residue. Over the last 20 of 200 more cycles the mean growth is 0.00019 with that haste, and 7.3e-05 without."}}, "rev-vdW-DF2, if every adsorbate crowds every other": {"50 to 650 °C": "no growth of TiN"}, "rev-vdW-DF2, if a metal atom can join or leave the film with one halogen, as at a kink": {"50 to 650 °C": "no growth of TiN"}}, "one_simulated_cycle": {"about": "Cycle 100 of rev-vdW-DF2's simulation at 400 °C, on each nm². Only the largest amounts are given.", "doses": [{"dose": "TiI4", "gases_given_off_less_taken_up": {"TiI4(g)": -0.48, "TiI3(g)": 0.48, "HI(g)": 0.085, "I2(g)": 0.016, "I(g)": 0.0059}, "left_after_its_purge": {"I*": 1.4, "TiNI3*": 1.2}, "change_in_solids": {}}, {"dose": "NH3", "gases_given_off_less_taken_up": {"HI(g)": 0.36, "NH3(g)": -0.16, "N2(g)": 0.076, "H2(g)": 0.015, "NHNH(g)": 0.0058}, "left_after_its_purge": {"I*": 1.1, "TiNI3*": 1.1, "Ti(NH)I3*": 0.12, "TiNI2*": 0.052}, "change_in_solids": {}}]}, "simulated_window_up_to_400_°C": {"rev-vdW-DF2": "none", "r²SCAN+rVV10": "none", "optB88-vdW": "none", "RPBE": "none", "agreement": "No functional has one.", "rev-vdW-DF2, if every adsorbate crowds every other": "none", "rev-vdW-DF2, if the steps whose tops weren't found have no barrier": "none", "rev-vdW-DF2, if a metal atom can join or leave the film with one halogen, as at a kink": "none"}}